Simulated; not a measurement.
{"formula": "Ba2EuTaO6", "space_group": "R-3", "property": "effective masses", "method": {"name": "r²SCAN without spin–orbit coupling or phonons, as the bare bands' conductivity masses, averaged over each edge's carriers at 300 K", "program": "The DFT code and BoltzTraP2 26.3.1"}, "notes": ["A carrier's mass is the harmonic mean over directions.", "The distance to the next band is the least at one k-point, among the states within 0.1 eV of the edge.", "A density-of-states mass is that of one band with both spins which would hold as many carriers.", "Spin–orbit coupling on its heavy atoms can change the masses markedly.", "The moments are held in their order, which a real crystal may have lost at 300 K. Another order, even of nearly the same energy, can halve or double a heavy mass.", "Coordinates of k are in the reciprocal axes of the conventional cell.", "The remaining notes are on the crystal's structure and ground state.", "r²SCAN puts Eu's filled 4f levels too high, which narrows the gap of a compound of divalent Eu or closes it, and its volume can be 5% too small. It also binds trivalent Eu too weakly, by about 0.6 eV for each Eu atom beyond its usual error, in our test against measurement.", "Beside the open 4f shell of trivalent Ce, Eu or Yb, the gap in r²SCAN usually opens at the 4f levels, and was 4 to 8 times too narrow in our tests on five oxides.", "r²SCAN can choose the wrong magnetic order, or give one to a crystal that really has none."], "caution": "Some of these results are doubtful; see the notes after them.", "structure": {"cell": {"a": 6.053, "c": 14.618}, "sites": [["Ba", "6c", 0, 0, 0.2512], ["Eu", "3a", 0, 0, 0], ["Ta", "3b", 0, 0, 0.5], ["O", "18f", 0.0258, 0.4693, 0.2453]], "relaxed_in": "r²SCAN", "starting_structure": "a guess, made by putting other elements into another crystal's structure, and relaxing or resizing it with learned potentials"}, "values": {"electron_mass_mₑ": 6.6, "electron_masses_by_direction_mₑ": {"in the ab plane": 7.0, "along c": 5.8}, "electron_density_of_states_mass_mₑ": 4.3, "effective_density_of_conduction_states_at_300_K_per_cm3": 2.3e+20, "conduction_bottom_at": "zone-boundary point k = (0, 0, 1.5)", "distance_to_the_next_conduction_band_of_its_spin_eV": 3.21, "distance_to_the_conduction_bottom_of_the_other_spin_eV": 3.05, "hole_mass_mₑ": 2.7, "hole_masses_by_direction_mₑ": {"in the ab plane": 2.9, "along c": 2.5}, "hole_density_of_states_mass_mₑ": 3.4, "effective_density_of_valence_states_at_300_K_per_cm3": 1.6e+20, "valence_top_at": "Γ", "distance_to_the_next_valence_band_of_its_spin_eV": 0.0, "distance_to_the_valence_top_of_the_other_spin_eV": 0.73}, "ground_state": {"method": "r²SCAN", "program": "dft", "energy_above_hull_meV_per_atom": 0, "magnetic_order": "ferromagnetic", "kind_of_order_is_decided_in_this_method": false}, "notes_on_the_results": {"notes": ["Two bands of one spin meet at the valence top, to within 5 meV.", "The gap of these bands, 0.57 eV, is well under HSE06's, 3.68, so their edges may be other states than the real ones, or have other shapes.", "The remaining notes are on the crystal's structure and ground state.", "Its Eu has a moment of about 6 μB, which marks it as trivalent, or nearly so. The real trivalent ion has no moment in its ground state, since its orbital moment, which is left out here, cancels its spin. r²SCAN also puts its one empty majority-spin 4f level at or just above the Fermi level, which closes any real gap or makes it far too narrow.", "The magnetic order is undecided, since the lowest states are too close to rank with confidence.", "The gap depends on the order: in r²SCAN and on the same k-points, another state, with opposed spins and no net moment, has a gap that is 0.06 eV wider."], "on_the_method": {"known_error": "We have no test on magnets or on bands as narrow as its electrons', whose masses depend strongly on the functional, and whose real carriers often hop as small polarons."}}, "run_times": {"this_property": ["r²SCAN single point with band energies, 5 runs (10 atoms, 324 k-points, spin-polarised): from 28 s (bands at 320 k-points) to 90 s (bands at 261 k-points) on 16 vCPUs (Intel Xeon), summing to 4.1 min.", "BoltzTraP2, band interpolation and Boltzmann transport (10 atoms, 3 bands, 585 irreducible k-points): 9 s on 4 vCPUs (AMD EPYC).", "Together these used 66 vCPU-minutes."]}}